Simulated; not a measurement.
{"formula": "Mg5AgGa2", "space_group": "Pbam", "property": "plasma frequency and Fermi velocity", "method": {"name": "r²SCAN", "program": "The DFT code and BoltzTraP2 26.3.1", "known_error": "In our tests on 28 metals, its plasma frequencies missed the measured ones by 13% in the median and were mostly too high, most of all in the magnets Fe and FeSn, at 1.7 and 2.6 times the measured."}, "notes": ["BoltzTraP2 interpolated the bands from 2070 irreducible k-points. The sums over the Fermi surface are at 300 K, without spin–orbit coupling. The plasma frequency is Drude's, unscreened. All electrons are taken to have one mean free path λ, which isn't calculated. Correlations that make electrons heavier are left out."], "structure": {"cell": {"a": 5.93, "b": 11.574, "c": 4.502}, "sites": [["Mg", "2a", 0, 0, 0], ["Mg", "4g", 0.1063, 0.2631, 0], ["Mg", "4h", 0.1779, 0.6074, 0.5], ["Ag", "2c", 0, 0.5, 0], ["Ga", "4h", 0.1599, 0.8597, 0.5]], "relaxed_in": "r²SCAN", "starting_structure": "a calculated one from the Alexandria database"}, "values": {"plasma_frequency_eV": 5.82, "rms_fermi_velocity_1e5_m_per_s": 8.63, "resistivity_times_mean_free_path_1e-16_ohm_m2": 13.3, "lowest_plasma_frequency_eV": 5.24, "highest_plasma_frequency_eV": 6.22, "resistivity_times_mean_free_path_along_best_axis_1e-16_ohm_m2": 12.3, "resistivity_times_mean_free_path_along_worst_axis_1e-16_ohm_m2": 15.5}, "ground_state": {"method": "r²SCAN", "program": "dft", "energy_above_hull_meV_per_atom": 43, "magnetic_order": "none"}, "notes_on_the_results": {"notes": ["The plasma frequency is 6.22 eV along b, 5.97 along a and 5.24 along c, with a root mean square of 5.82. On their own k-mesh, these sums have 0.34 states per eV and atom at the Fermi level.", "The resistivity times λ is 12.3 × 10⁻¹⁶ Ω m² along b, 12.6 along a and 15.5 along c, with a harmonic mean of 13.3."]}, "run_times": {"this_property": ["r²SCAN single point with band energies, 10 runs (16 atoms, 168 k-points): from 9 s (bands at 54 k-points) to 43 s (bands at 1,035 k-points) on 16 vCPUs (AMD EPYC), summing to 4.3 min.", "BoltzTraP2, band interpolation and Boltzmann transport, 5 runs (16 atoms): from 13 s (9 bands, 54 irreducible k-points) to 40 s (10 bands, 2,070 irreducible k-points) on 4 vCPUs (AMD EPYC), summing to 1.7 min.", "Together these used 76 vCPU-minutes."]}}